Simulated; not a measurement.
{"material": "amorphous Sn₆₃Hf₁₉Al₁₀In₈ oxide", "family": "amorphous oxide semiconductors", "design": {"base": "Sn", "second": "Al", "second_percent": 10, "third": "In", "third_percent": 8, "fourth": "Hf", "fourth_percent": 19}, "nominal_atomic_percent": {"Al": 3.44, "Hf": 6.53, "In": 2.75, "O": 65.64, "Sn": 21.65}, "method": "One cell of this glass, which learned potentials quenched from the melt and DFT then relaxed. One cell's values scatter about the glass's. Springs kept the hot anions from pairing. So fast a quench leaves more disorder than a real glass has, and the composition may really crystallise or unmix. VASP then calculated the cells in r²SCAN+rVV10 at one k-point, without spin. A cell counts as relaxed if no force is over 0.15 eV/Å. A learned potential proposes how the ions follow a strain or a field, and directions in which it slides are pinned. That can leave one cell's modulus a fifth too high. The moduli are Voigt's averages, an upper bound. Neighbours are counted within 1.32 times the cation's usual distance to its three nearest anions, and their means are over the cations. The mean bond length averages each kind of bond's median. The formation energy is from the elements' crystals and molecules, whose runs had their own cutoff and k-meshes, with no correction. The electrons' responses are plain r²SCAN's. ε∞ is from our DFT code, by perturbation theory on a 3×3×3 mesh, with the cells as VASP had relaxed them. The ions' part of κ is VASP's, with Born charges from a finite field at one k-point. The spectrum is VASP's, of independent electrons on a 3×3×3 mesh, with the empty bands raised by HSE06's shift. Tauc's line is fitted where α is 30,000 to 200,000 per cm, and no gap is given where it ends well below the cells' lowest transitions. The index is at 633 nm, from our DFT code's ε∞, with that spectrum's dispersion.", "check_against_measurements": {"summary": "Against measurements on dense films and bulk glasses of oxides and oxynitrides, this method's mean error, and its root-mean-square error in a change, were: density 1% low and 5% (45 cases); Young's modulus 18% low and 21% (29 cases); index 1% high and 3% (34 cases); dielectric constant κ 3% low and 37% (76 cases); Tauc gap 13% low and 23% (31 cases, and 1 with no value). Over amorphous materials of all sorts, they were 1% high and 2% for 50 bond lengths, and 1% high and 13% for 53 coordination numbers. No formation energy or thermal conductivity was compared. Those cases had ε∞ from VASP's finite field at one k-point, so the index and κ with our DFT code's ε∞ haven't been compared with measurements.", "properties": {"density": {"bar": "met", "least_change_taken_as_resolved": "12%"}, "Young's modulus": {"bar": "missed, with an error in a change of 21% (23% among films), against a bar of 11% and 64% for predicting no change", "least_change_taken_as_resolved": "26%"}, "refractive index": {"bar": "missed, with an error in a change of 4.1% among films, against a bar of 3.5% and 19% for predicting no change", "least_change_taken_as_resolved": "7%"}, "dielectric constant κ": {"bar": "missed, with an error in a change of 37% (45% among films), against a bar of 15% and 90% for predicting no change", "least_change_taken_as_resolved": "57%"}, "mean bond length": {"bar": "missed, with an error in a change of 2.7% among films, against a bar of 2% and 22% for predicting no change", "least_change_taken_as_resolved": "4%"}, "mean coordination number": {"bar": "missed, with an error in a change of 13% (15% among films), against a bar of 10% and 69% for predicting no change", "least_change_taken_as_resolved": "17%"}}}, "atoms_in_the_cell": {"Al": 3, "Hf": 6, "In": 3, "O": 65, "Sn": 22}, "density_g_per_cm3": 6.636, "youngs_modulus_gpa": 126.188, "mean_coordination": 5.765, "mean_bond_length_angstrom": 2.062, "formation_energy_ev_per_atom": -2.202, "static_dielectric_constant": 14.202, "refractive_index": 2.035, "bulk_modulus_gpa": 111.965, "shear_modulus_gpa": 48.084, "electronic_dielectric_constant": 3.992, "hse06_gap_between_levels_at_gamma_ev": 3.227, "failures": [], "structure_from_the_learned_potential": {"cubic_cell_side_angstrom": 10.893, "positions_angstrom": {"Al": [[6.616, 3.214, 1.775], [3.673, 2.088, 4.426], [3.569, 4.246, 6.978]], "Hf": [[2.203, 7.134, 6.008], [5.154, 4.177, 10.271], [9.621, 7.251, 8.752], [10.017, 1.458, 2.12], [0.982, 4.127, 5.202], [4.909, 5.999, 2.525]], "In": [[6.661, 9.868, 8.688], [7.734, 8.262, 3.014], [9.533, 1.936, 5.458]], "O": [[1.834, 5.109, 6.95], [9.496, 3.09, 9.459], [2.001, 0.138, 8.543], [2.91, 3.473, 5.272], [8.818, 6.566, 3.79], [9.913, 3.931, 4.571], [5.898, 8.817, 6.936], [3.735, 4.856, 8.803], [5.917, 8.85, 10.844], [0.823, 8.596, 5.292], [6.771, 6.683, 1.852], [8.508, 1.32, 3.677], [3.535, 8.724, 5.654], [3.035, 5.297, 1.629], [2.908, 6.991, 3.858], [0.661, 6.126, 4.838], [3.163, 1.975, 2.706], [2.262, 7.097, 10.335], [5.25, 3.586, 6.701], [9.193, 0.722, 0.476], [2.777, 2.598, 7.857], [6.675, 0.364, 10.276], [9.422, 3.343, 1.499], [6.899, 10.071, 2.54], [10.815, 0.177, 6.187], [4.112, 10.046, 1.893], [10.421, 5.707, 1.51], [10.694, 8.65, 9.773], [10.523, 10.383, 2.303], [7.395, 4.026, 3.176], [5.446, 2.394, 4.362], [0.229, 1.405, 3.919], [1.227, 4.259, 10.707], [5.489, 2.594, 9.046], [3.867, 0.458, 10.886], [7.049, 3.3, 0.048], [0.608, 7.941, 2.41], [3.099, 0.839, 5.697], [8.74, 8.35, 1.073], [6.523, 0.437, 5.909], [0.284, 2.782, 6.547], [1.227, 4.221, 3.068], [4.009, 7.631, 1.706], [7.862, 8.223, 9.146], [4.81, 10.576, 4.209], [5.543, 6.261, 10.286], [1.544, 9.788, 0.331], [8.616, 5.959, 10.148], [5.052, 5.245, 4.293], [4.959, 0.379, 7.951], [1.484, 7.643, 7.837], [5.617, 7.852, 3.978], [1.07, 1.728, 1.178], [10.799, 5.639, 9.06], [6.182, 1.538, 1.977], [3.789, 8.975, 9.159], [5.292, 4.318, 1.455], [3.586, 3.017, 10.78], [7.873, 0.937, 8.211], [9.437, 7.262, 6.873], [9.243, 9.192, 4.346], [7.766, 2.908, 6.124], [7.075, 5.829, 6.007], [2.106, 10.136, 3.354], [3.971, 6.174, 6.528]], "Sn": [[10.072, 4.513, 10.684], [10.635, 8.958, 0.935], [1.467, 6.211, 2.535], [10.023, 7.504, 5.069], [4.658, 10.323, 6.188], [4.179, 7.743, 10.633], [6.384, 1.963, 7.287], [6.589, 0.726, 3.862], [1.507, 1.241, 6.919], [2.461, 0.274, 1.589], [5.729, 10.692, 0.975], [7.313, 7.292, 0.016], [3.773, 8.88, 3.508], [9.261, 4.801, 2.934], [6.47, 4.119, 5.096], [1.874, 5.521, 9.098], [1.795, 9.08, 9.257], [3.692, 1.499, 9.249], [0.266, 10.264, 4.277], [2.276, 3.395, 1.418], [8.164, 1.774, 10.067], [5.591, 7.081, 5.865]]}}, "structure_relaxed_by_dft": {"cubic_cell_side_angstrom": 10.881, "positions_angstrom": {"Al": [[6.612, 3.213, 1.767], [3.672, 2.079, 4.43], [3.562, 4.243, 6.965]], "Hf": [[2.182, 7.142, 6.019], [5.162, 4.179, 10.258], [9.64, 7.257, 8.722], [10.009, 1.47, 2.124], [0.971, 4.117, 5.191], [4.893, 5.996, 2.515]], "In": [[6.688, 9.857, 8.655], [7.714, 8.246, 3.014], [9.514, 1.929, 5.478]], "O": [[1.827, 5.109, 6.951], [9.498, 3.076, 9.446], [1.992, 0.153, 8.549], [2.898, 3.461, 5.267], [8.802, 6.559, 3.782], [9.89, 3.922, 4.567], [5.903, 8.79, 6.92], [3.737, 4.835, 8.795], [5.906, 8.838, 10.822], [0.817, 8.586, 5.267], [6.758, 6.665, 1.841], [8.504, 1.321, 3.679], [3.515, 8.715, 5.661], [3.029, 5.294, 1.621], [2.892, 6.988, 3.858], [0.654, 6.118, 4.838], [3.172, 1.974, 2.707], [2.259, 7.066, 10.302], [5.232, 3.568, 6.68], [9.22, 0.703, 0.466], [2.773, 2.605, 7.852], [6.691, 0.355, 10.256], [9.405, 3.341, 1.492], [6.898, 10.057, 2.531], [10.811, 0.17, 6.2], [4.123, 10.039, 1.898], [10.414, 5.697, 1.511], [10.673, 8.671, 9.772], [10.51, 10.384, 2.317], [7.381, 4.024, 3.167], [5.441, 2.378, 4.356], [0.237, 1.424, 3.932], [1.213, 4.224, 10.698], [5.5, 2.593, 9.034], [3.874, 0.452, 10.866], [7.055, 3.3, 0.043], [0.592, 7.94, 2.398], [3.104, 0.837, 5.702], [8.721, 8.341, 1.084], [6.527, 0.429, 5.904], [0.285, 2.783, 6.554], [1.227, 4.219, 3.068], [3.988, 7.625, 1.693], [7.881, 8.226, 9.134], [4.814, 10.547, 4.216], [5.542, 6.253, 10.26], [1.555, 9.775, 0.344], [8.623, 5.966, 10.127], [5.039, 5.24, 4.29], [4.955, 0.374, 7.947], [1.411, 7.698, 7.811], [5.602, 7.833, 3.964], [1.072, 1.722, 1.188], [10.791, 5.629, 9.044], [6.18, 1.536, 1.966], [3.77, 8.956, 9.122], [5.287, 4.315, 1.45], [3.587, 3.018, 10.771], [7.891, 0.934, 8.186], [9.391, 7.237, 6.846], [9.217, 9.194, 4.354], [7.758, 2.913, 6.128], [7.063, 5.807, 6.014], [2.104, 10.137, 3.357], [3.954, 6.171, 6.538]], "Sn": [[10.047, 4.512, 10.665], [10.602, 8.978, 0.936], [1.461, 6.215, 2.536], [10.002, 7.501, 5.058], [4.657, 10.295, 6.19], [4.17, 7.733, 10.604], [6.383, 1.957, 7.28], [6.586, 0.716, 3.851], [1.51, 1.245, 6.919], [2.471, 0.272, 1.591], [5.733, 10.675, 0.962], [7.311, 7.289, 0.006], [3.758, 8.871, 3.5], [9.245, 4.798, 2.932], [6.46, 4.107, 5.086], [1.87, 5.46, 9.112], [1.78, 9.086, 9.253], [3.697, 1.51, 9.243], [0.265, 10.259, 4.282], [2.28, 3.387, 1.428], [8.171, 1.76, 10.057], [5.576, 7.055, 5.848]]}}, "run_times": ["r²SCAN response to a field in our DFT code, 4 runs (99 to 102 atoms): 32 to 37 s each on one H100."]}